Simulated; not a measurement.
{"formula": "Cd5OS4", "space_group": "I-4m2", "property": "lattice thermal conductivity", "of": {"temperature_K": 600}, "method": {"name": "the phonons' Boltzmann equation with three-phonon, four-phonon and isotope scattering, and wave-like tunnelling between branches, on forces from r²SCAN", "program": "The DFT code, phono3py 4.13 and FourPhonon 1.3, with our own scripts for the force constants", "known_error": "In our tests near 300 K, some in PBEsol, crystals that were too anharmonic for this method or had imaginary modes came out at 0.3 to 4 times the measured value."}, "notes": ["The crystal is taken as perfectly ordered, and any mixing of its elements on one kind of site, as in a solid solution, would usually lower the conductivity, and greatly if their masses differ widely.", "An element's sites are numbered in the order in which the structure lists them.", "Wavevectors q are in the reciprocal axes of the conventional cell.", "The remaining notes are on the crystal's structure and ground state.", "The gap of an oxide of Zn, Cd, In or tetravalent Sn in r²SCAN is often half the real one."], "caution": "Some of these results are doubtful; see the notes after them.", "values": {"conductivity_W_per_m_K": null}, "structure": {"cell": {"a": 4.093, "c": 27.639}, "sites": [["Cd", "2a", 0, 0, 0], ["Cd", "4e", 0, 0, 0.2165], ["Cd", "4e", 0, 0, 0.3913], ["O", "2c", 0, 0.5, 0.25], ["S", "4f", 0, 0.5, 0.0543], ["S", "4f", 0, 0.5, 0.6627]], "relaxed_in": "r²SCAN", "starting_structure": "a calculated one, made by putting other elements into a structure from the Materials Project or the Crystallography Open Database and relaxing it with the learned potential PET-OMat"}, "ground_state": {"method": "r²SCAN", "program": "dft", "energy_above_hull_meV_per_atom": 48, "magnetic_order": "none"}, "notes_on_the_results": {"notes": ["The conductivity isn't settled, since in displacements as large as thermal motion's at 600 K the cubic forces are 34.0% of the harmonic ones, and we trust force constants of the lattice at rest only up to 30%. Its phonons' widths are on average 3.6% of their frequencies. The fitted force constants give no imaginary phonon.", "The solution itself came to 2.45 W/(m K), as a mean over directions. That and the figures below may be far off, and count as no values. In our tests, crystals that were too anharmonic mostly came out at 0.4 to 0.9 times their measured conductivities, but CuI at 4 times. The force constants were fitted to the forces in 128 randomly displaced supercells, with Born charges found by perturbation theory with r²SCAN.", "By direction, the solution came to 2.73 W/(m K) in the plane of a and b, and 1.90 along c.", "The heat capacity is 1.75 MJ/(m³ K). In displacements as large as classical thermal motion's, the cubic forces are 34% of the harmonic ones. The strongest bonds set that figure, which says little of a loosely held atom. Over all the modes, most of which carry little heat, the phonons' widths are on average 3.6% of their frequencies, and would be 1.8% without four-phonon scattering. Four-phonon collisions make 41% of the scattering of those that carry the heat.", "Half of the heat is carried by phonons below 37 cm⁻¹, and nine tenths below 100, in a spectrum that reaches 421 and whose widest gap runs from 173 to 231. Half is carried by free paths of over 27 nm, in modes that hold 1.2% of the heat capacity. Half is carried by phonons that are faster than 1.8 km/s, and half by those that live longer than 13 ps. These medians follow whichever modes still carry the heat, so more scattering can raise them.", "By frequency, in steps of 20 cm⁻¹ from zero, the shares of the heat are 21, 34, 22, 9, 3, 4 and 3%, with 3% above 140. By branch, counted from the lowest at each wavevector, the first 6 carry 15, 19, 20, 8, 5 and 3%, and the other 24 together 28%.", "These are the 8 modes with the largest shares of the heat on this mesh of 1,014 wavevectors, each with its number of equivalent wavevectors, its frequency, speed and lifetime, and their joint share: branch 3 at q = (1/13, 0, 1/3), ×8, 35 cm⁻¹, 4.3 km/s, 22 ps, 4.2%; branch 3 at q = (1/13, 0, 0), ×4, 28 cm⁻¹, 4.3 km/s, 32 ps, 4.0%; branch 2 at q = (1/13, 0, 0), ×4, 15 cm⁻¹, 2.3 km/s, 100 ps, 3.6%; branch 3 at q = (0, 0, 1/3), ×2, 15 cm⁻¹, 3.7 km/s, 130 ps, 3.1%; branch 1 at q = (1/13, 0, 1/3), ×8, 11 cm⁻¹, 1.8 km/s, 64 ps, 2.1%; branch 2 at q = (1/13, 0, 1/3), ×8, 12 cm⁻¹, 1.6 km/s, 70 ps, 1.9%; branch 2 at q = (1/13, 1/13, 1/3), ×8, 23 cm⁻¹, 2.3 km/s, 39 ps, 1.9%; branch 1 at q = (0, 0, 1/3), ×2, 8 cm⁻¹, 2.0 km/s, 210 ps, 1.5%. The modes nearest Γ also stand for the longer waves that the mesh misses, so their shares, and those of the lowest frequencies, depend on the mesh. The four-phonon rates are sampled at random, so the lifetime and share of a mode that is scattered mostly that way can be far off.", "It would be 88% higher without four-phonon scattering, 1% higher with one isotope of each element, and 1% lower by relaxation times, which treat every collision as resisting the flow. The rise without four-phonon scattering is more than those collisions' share suggests, partly since it rests on modes with little other scattering, which are sampled coarsely. Tunnelling between modes gives 7% of it, or 0.18 W/(m K), which is left out of the shares of the heat above. Our own correction for the longest sound waves, which phono3py's mesh samples poorly, gives 10% of the conductivity. In grains of 100 nm, whose walls scatter every phonon, it is 1.77 W/(m K), or 72% as much. Of the heat in those grains, tunnelling aside, half is carried below 45 cm⁻¹ and nine tenths below 114, and the lowest three branches carry 42%. With the bulk crystal's tunnelling, the conductivity within such a grain is 2.06 W/(m K) along a, 2.06 along b and 1.19 along c. Tunnelling isn't calculated again for the mean values without four-phonon scattering, with one isotope of each element and in grains, but is held at 0.18 W/(m K).", "By the fitted force constants, the lowest optical mode at Γ is 38 cm⁻¹, moving the atoms mostly perpendicular to c, with 85% of its kinetic energy on Cd (47% on Cd2 and 22% on Cd1) and 13% on S; and the lowest mode of the waves that double the cell, at the zone-boundary point q = (0, 0, 1), is 23 cm⁻¹, moving the atoms mostly perpendicular to c, with 81% of its kinetic energy on Cd (35% on Cd3 and 24% on Cd2) and 18% on S (13% on S1). Under 40 cm⁻¹ the fit can be off by tens of cm⁻¹, and can hide a weak instability.", "Its harmonic spectrum, by frozen waves, leaves it unsettled whether any mode is imaginary."]}, "run_times": {"this_property": ["Drawing of randomly displaced supercells: 2 s on 4 vCPUs (AMD EPYC).", "r²SCAN single point, 102 runs: from 9 s (40 atoms, 2×2×2 k-mesh) to 31 s (50 atoms, 18 k-points) on 16 vCPUs (AMD EPYC), summing to 28 min.", "r²SCAN single point, 30 runs: from 24 s to 40 s (both of those: 50 atoms, 4 k-points) on 4 vCPUs (AMD EPYC), summing to 16 min.", "r²SCAN DFPT permittivity and Born charges with their ground state (10 atoms, 128 k-points, further k-points of its own for the field's response): 92 s on 16 vCPUs (AMD EPYC).", "phono3py and FourPhonon, phonon Boltzmann transport with three-phonon scattering and randomly sampled four-phonon processes, after a fit of force constants to given forces (10 atoms, 1,014 three-phonon q-points): 3.7 min on 16 vCPUs (AMD EPYC).", "Together these used 9.8 vCPU-hours."]}}